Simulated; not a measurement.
{"formula": "RaSrI4", "space_group": "R-3m", "property": "spin–orbit splittings at the band edges", "method": {"name": "r²SCAN with spin–orbit coupling", "program": "dft", "known_error": "In our tests on 11 semiconductors with no atom heavier than tellurium, r²SCAN's split-off energies were typically 5% under the measured ones (in Carrier and Wei, arXiv:cond-mat/0403409), while its gaps are usually too narrow, and its spin splittings have had only one test against measurement (Sakano et al., arXiv:1205.3005)."}, "notes": ["The bands, and so the gap, were made self-consistent with spin–orbit coupling, with no atom moved.", "The crystal has an inversion, which with time reversal keeps every level twofold, so no band's spins are split.", "Coordinates of k are in the reciprocal axes of the conventional cell.", "The remaining notes are on the crystal's structure and ground state.", "Nearly all the compounds of Ra from which the hull is built are copies of like elements' compounds, so a missing competing phase is likelier than usual.", "The gap of a halide in r²SCAN+rVV10 is typically 25 to 35% too narrow, by our tests."], "structure": {"cell": {"a": 5.817, "c": 28.191}, "sites": [["Ra", "3a", 0, 0, 0], ["Sr", "3b", 0, 0, 0.5], ["I", "6c", 0, 0, 0.1297], ["I", "6c", 0, 0, 0.3795]], "relaxed_in": "r²SCAN+rVV10", "starting_structure": "a guess, made by putting other elements into another crystal's structure, with its cell estimated from like compounds, by learned potentials and a fit to DFT's volumes"}, "values": {"r²SCAN_gap_without_the_coupling_eV": 3.84, "r²SCAN_gap_with_the_coupling_eV": 3.8, "valence_top_at": "zone-boundary point k = (0, 0.5, 1)", "conduction_bottom_at": "zone-boundary point k = (0, 0.5, 1)", "valence_spin_splitting_meV": 0, "valence_spin_splitting_coefficient_α_eV_Å": 0, "conduction_spin_splitting_meV": 0, "conduction_spin_splitting_coefficient_α_eV_Å": 0}, "ground_state": {"method": "r²SCAN+rVV10", "program": "dft", "energy_above_hull_meV_per_atom": 53, "magnetic_order": "none"}, "notes_on_the_results": {"notes": ["Without the coupling, neither edge is a threefold level that lies clear of the other bands, so no split-off energy is given."]}, "run_times": {"this_property": ["r²SCAN single point, 2 runs (6 atoms): 12 s (32 k-points) and 27 s (196 k-points) on 4 vCPUs (Intel Xeon).", "r²SCAN single point with band energies, 3 runs (6 atoms, 32 k-points): from 15 s (bands at 25 k-points) to 28 s (bands at 41 k-points) on 4 vCPUs (Intel Xeon), summing to 58 s.", "r²SCAN+SOC single point with band energies (6 atoms, 32 k-points, with a search for the band edges over many further k-points): 98 s on 16 vCPUs (Intel Xeon).", "Together these used 33 vCPU-minutes."]}}